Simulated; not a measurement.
{"formula": "Ag10Ge4O13", "space_group": "P-1", "property": "band gap", "method": {"name": "HSE06, without phonons or spin–orbit coupling", "program": "dft", "known_error": "In our tests on 80 compounds of Cu or Ag, HSE06 missed the measured gap by 0.35 eV on average, and was usually too narrow."}, "notes": ["Coordinates of k are in the reciprocal axes of the conventional cell."], "structure": {"cell": {"a": 8.205, "b": 9.31, "c": 11.543, "alpha": 111.75, "beta": 97.93, "gamma": 102.54}, "sites": [["Ag", "2i", 0.0069, 0.1947, 0.0745], ["Ag", "2i", 0.1257, 0.5988, 0.1309], ["Ag", "2i", 0.1549, 0.4006, 0.4284], ["Ag", "2i", 0.1782, 0.7094, 0.4146], ["Ag", "2i", 0.2189, 0.1582, 0.56], ["Ag", "2i", 0.299, 0.0715, 0.06], ["Ag", "2i", 0.3221, 0.3658, 0.9308], ["Ag", "2i", 0.388, 0.7723, 0.0418], ["Ag", "2i", 0.4263, 0.2672, 0.407], ["Ag", "2i", 0.4316, 0.8637, 0.3216], ["Ge", "2i", 0.0773, 0.964, 0.2512], ["Ge", "2i", 0.2098, 0.5667, 0.7475], ["Ge", "2i", 0.2604, 0.9077, 0.7306], ["Ge", "2i", 0.4418, 0.509, 0.2515], ["O", "2i", 0.0099, 0.7809, 0.1161], ["O", "2i", 0.1082, 0.3853, 0.6145], ["O", "2i", 0.1066, 0.9995, 0.6902], ["O", "2i", 0.1295, 0.7193, 0.7199], ["O", "2i", 0.1739, 0.5758, 0.8945], ["O", "2i", 0.1813, 0.1302, 0.2222], ["O", "2i", 0.2113, 0.9568, 0.3796], ["O", "2i", 0.262, 0.418, 0.1212], ["O", "2i", 0.3747, 0.8795, 0.6139], ["O", "2i", 0.3848, 0.5571, 0.3983], ["O", "2i", 0.3889, 0.0154, 0.8871], ["O", "2i", 0.4248, 0.3206, 0.7572], ["O", "2i", 0.436, 0.6324, 0.761]], "relaxed_in": "r²SCAN", "starting_structure": "a calculated one from the Materials Cloud three-dimensional crystals database, as copied in the data set Massive Atomic Diversity"}, "values": {"band_gap_eV": 1.18, "gap_type": "indirect", "valence_top_at": "zone-boundary point k = (0, 0.5, −0.5)", "conduction_bottom_at": "Γ", "least_direct_gap_eV": 1.21, "least_direct_gap_at": "Γ", "band_gap_with_spin_orbit_eV": null}, "ground_state": {"method": "r²SCAN", "program": "dft", "energy_above_hull_meV_per_atom": 22, "band_gap_eV": 0.28, "magnetic_order": "none"}, "notes_on_the_results": {"notes": ["HSE06 with spin–orbit coupling wasn't run, since it would probably need more memory than a run is given here."]}, "run_times": {"this_property": ["HSE06 single point with band energies (54 atoms, 12 k-points, bands at 7 k-points): 87 s on 32 vCPUs (AMD EPYC).", "r²SCAN+SOC single point with band energies (54 atoms, 24 k-points, with a search for the band edges over many further k-points): 2.0 min on 16 vCPUs (AMD EPYC).", "Together these used 79 vCPU-minutes.", "Of these, the runs added for a study of the band edges with spin–orbit coupling (methods run: r²SCAN+SOC) used 33 vCPU-minutes.", "A calculation may also rest on runs that weren't added for it."]}}